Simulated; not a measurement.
{"formula": "BaYCuTeSe2", "space_group": "Cmcm", "property": "Seebeck coefficient against doping and temperature", "of": {"carriers": "electrons"}, "method": {"name": "Boltzmann equation at a constant relaxation time, on r²SCAN's bands with spin–orbit coupling and without rVV10", "program": "The DFT code and BoltzTraP2 26.3.1", "known_error": "In our tests on 18 doped crystals with gaps under 1 eV in r²SCAN, it missed 76 measured coefficients by 24 μV/K in the median, and nine in ten by under 100. Our checks add no k-points between the lines that a note describes, so a value can occasionally be off by several times what they show, above all where many bands cross near an edge, as in a supercell."}, "notes": ["Each mass is that of one parabolic band with as many electrons and the same conductivity or Seebeck coefficient. Those are of the electrons alone, and count the undoped crystal's own among them.", "The values without an axis are for grains of all orientations side by side.", "While one sign of carrier conducts, the coefficient depends on how the relaxation time changes with energy, and not on its length. The second set of values has scattering in proportion to the density of states, which in doped crystals missed measurements by more, nearly always falling short, and sometimes had the wrong sign.", "The highest power factor is sought among the dopings of 10¹⁷ to 10²¹ per cm³ that give the coefficient the carriers' own sign, and leave the Fermi level within 0.5 eV of the gap.", "Doping only moves the Fermi level in the static crystal's bands, which is crude at 10²¹ per cm³. Phonon drag and polarons are left out, and whether the crystal can be so doped or so heated isn't calculated.", "The remaining notes are on the crystal's structure and ground state.", "r²SCAN+rVV10 puts Cu's and Ag's filled d levels too high, so such a compound's gap is typically 0.6 to 1.1 eV too narrow, and can close."], "caution": "Some of these results are doubtful; see the notes after them.", "values": {"net_doping_per_cm3": [1e+18, 1e+19, 1e+20, 1e+21], "seebeck_coefficient_microvolt_per_K": {"300 K": [-453, -259, -94, -22], "600 K": [-540, -344, -159, -44], "900 K": [-519, -394, -205, -64]}, "seebeck_coefficient_with_scattering_by_density_of_states_microvolt_per_K": {"300 K": [-413, -220, -66, -11], "600 K": [-496, -300, -120, -20], "900 K": [-488, -346, -158, -32]}, "seebeck_coefficient_by_axis_microvolt_per_K": {"a": {"300 K": [-451, -257, -93, -27], "600 K": [-540, -343, -160, -52], "900 K": [-522, -397, -209, -74]}, "b": {"300 K": [-464, -268, -99, -4], "600 K": [-546, -349, -160, -14], "900 K": [-566, -391, -197, -27]}, "c": {"300 K": [-451, -256, -91, -20], "600 K": [-537, -341, -156, -38], "900 K": [-475, -390, -200, -53]}}, "conductivity_over_relaxation_time_1e18_per_ohm_m_s": {"300 K": [0.046, 0.46, 4.5, 36], "600 K": [0.045, 0.45, 4.4, 36], "900 K": [0.049, 0.43, 4.3, 35]}, "conductivity_over_relaxation_time_by_axis_1e18_per_ohm_m_s": {"a": {"300 K": [0.085, 0.85, 8.2, 73], "600 K": [0.083, 0.82, 8.1, 72], "900 K": [0.09, 0.8, 7.9, 72]}, "b": {"300 K": [0.022, 0.22, 2.4, 15], "600 K": [0.023, 0.23, 2.4, 14], "900 K": [0.024, 0.23, 2.2, 13]}, "c": {"300 K": [0.03, 0.3, 2.9, 22], "600 K": [0.029, 0.29, 2.8, 21], "900 K": [0.032, 0.27, 2.7, 20]}}, "undoped_seebeck_coefficient_microvolt_per_K": {"600 K": -12, "900 K": -59}, "undoped_seebeck_coefficient_with_scattering_by_density_of_states_microvolt_per_K": {"600 K": -58, "900 K": -140}, "undoped_seebeck_coefficient_by_axis_microvolt_per_K": {"a": {"600 K": -5, "900 K": -63}, "b": {"600 K": -535, "900 K": -459}, "c": {"600 K": 193, "900 K": 121}}, "undoped_conductivity_over_relaxation_time_1e18_per_ohm_m_s": {"600 K": 0.0006, "900 K": 0.021}, "undoped_conductivity_over_relaxation_time_by_axis_1e18_per_ohm_m_s": {"a": {"600 K": 0.0011, "900 K": 0.038}, "b": {"600 K": 0.00021, "900 K": 0.0072}, "c": {"600 K": 0.00048, "900 K": 0.017}}, "undoped_carriers_of_each_sign_per_cm3": {"600 K": 6800000000000000.0, "900 K": 2.6e+17}, "fermi_level_above_the_conduction_band_bottom_eV": {"300 K": [-0.07, -0.01, 0.1, 0.45], "600 K": [-0.2, -0.07, 0.08, 0.44], "900 K": [-0.34, -0.16, 0.04, 0.43]}, "conductivity_mass_in_electron_masses": {"300 K": [0.62, 0.62, 0.63, 0.78], "600 K": [0.63, 0.63, 0.64, 0.79], "900 K": [0.65, 0.65, 0.66, 0.8]}, "seebeck_mass_in_electron_masses": {"300 K": [0.73, 0.73, 0.72, 0.74], "600 K": [0.72, 0.72, 0.72, 0.74], "900 K": [0.72, 0.72, 0.72, 0.73]}, "highest_power_factor_over_relaxation_time_1e10_W_per_m_K2_s": {"300 K": 4.2, "600 K": 11, "900 K": 20}, "doping_at_that_power_factor_per_cm3": {"300 K": 5e+19, "600 K": 1e+20, "900 K": 2e+20}, "seebeck_coefficient_at_that_power_factor_microvolt_per_K": {"300 K": -138, "600 K": -136, "900 K": -141}, "gap_of_these_bands_eV": 0.91}, "structure": {"cell": {"a": 4.211, "b": 14.361, "c": 11.127}, "sites": [["Ba", "4c", 0, 0.2317, 0.25], ["Y", "4a", 0, 0, 0], ["Cu", "4c", 0, 0.5294, 0.25], ["Te", "4c", 0, 0.9194, 0.25], ["Se", "8f", 0, 0.3729, 0.5679]], "relaxed_in": "r²SCAN+rVV10", "starting_structure": "a calculated one from the Open Quantum Materials Database"}, "ground_state": {"method": "r²SCAN+rVV10", "program": "dft", "energy_above_hull_meV_per_atom": 33, "magnetic_order": "none"}, "notes_on_the_results": {"notes": ["The undoped crystal's own electrons and holes change the coefficient by 10 μV/K or more up to 10¹⁸ per cm³ at 900 K, and the second set's often at heavier doping and lower temperature too. Those values hang on the gap, and on giving electrons and holes the same relaxation time. r²SCAN usually makes a gap too narrow. HSE06 gives these bands a gap of 1.32 eV.", "The bands have a gap of 0.91 eV, against a gap of 1.00 eV without spin–orbit coupling.", "Within 0.3 eV of their bottom, the conduction bands have minima at the zone-boundary point k = (0, 1, 0) (one valley). Here k is in the reciprocal axes of the conventional cell. Valleys with a barrier of under 15 meV between them count as one. Where two bands cross, the interpolation can make the crossing look like a valley.", "The sums count the calculated bands' states within 1.2 eV of the band edges, with BoltzTraP2's limit on the Fermi function's argument (fd._FD_XMAX) set to 60. For the second set, our script finds the mean squared velocity at each energy in bins of 0.005 meV, on up to eight randomly shifted k-meshes.", "BoltzTraP2 interpolated the bands from 489 k-points that symmetry leaves distinct, and misses further points near the edges by about 1 meV. The crystal's lattice planes lie up to 11.1 Å apart, so each k-point near a band edge was put on a line of 16 across the zone, at right angles to those planes. As a check, the sums were repeated with lines of half as many, and with a Fourier series that is smoother from one line to the next, each time with other random shifts. That changes the given tables of Seebeck coefficients and conductivities by 3% or less, with a coefficient's size taken as at least 86 μV/K and at most 500.", "The undoped values hang on the gap, and the coefficient above all on the assumption that electrons and holes have the same relaxation time. At 600 K they hold only for a perfect crystal, since a real one's defects can outnumber so few carriers. At 300 K so few carriers cross the gap that they aren't given."]}, "run_times": {"this_property": ["r²SCAN single point, 2 runs (12 atoms): 11 s (24 k-points) and 23 s (108 k-points) on 4 vCPUs (AMD EPYC).", "r²SCAN single point with band energies, 2 runs (12 atoms, 24 k-points): 12 s (bands at 8 k-points) and 27 s (bands at 53 k-points) on 4 vCPUs (AMD EPYC).", "r²SCAN+SOC single point with band energies, 3 runs (12 atoms, 24 k-points): from 25 s (bands at 30 k-points) to 59 s (bands at 64 k-points) on 16 vCPUs (Intel Xeon), summing to 2.2 min.", "r²SCAN+SOC single point with band energies, 2 runs (12 atoms, 24 k-points): 2.5 min (bands at 179 k-points) and 5.1 min (bands at 178 k-points) on 16 vCPUs (Intel Xeon).", "BoltzTraP2, band interpolation and Boltzmann transport, 3 runs (12 atoms, 9 bands): from 8 s (260 irreducible k-points) to 10 s (489 irreducible k-points) on 4 vCPUs (AMD EPYC), summing to 27 s.", "BoltzTraP2, band interpolation and search for valleys (12 atoms, 9 bands, 138 irreducible k-points): 3 s on 4 vCPUs (AMD EPYC).", "Together these used 2.7 vCPU-hours."]}}